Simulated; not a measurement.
{"formula": "SiC", "space_group": "P6_3mc", "property": "point defect", "of": {"defect": "O on C's site", "site": ["C", "2b", "1/3", "2/3", 0.4381]}, "method": {"name": "r²SCAN supercell at one k-point, searched from several starting structures in PBEsol, corrected for its size, and set against HSE06's band edges, with the energies of the states that are stable or nearly so from a larger supercell of 184 atoms", "program": "VASP 6.6.1, with our DFT code for the band edges and the permittivity, and pydefect 0.10.1 for the correction", "known_error": "This sort of defect wasn't checked systematically, but donors' levels deeper than 0.1 eV were 0.4 eV from measured ones on average, and anion vacancies' 0.6 eV; formation energies were 0.5 eV off for Schottky and Frenkel pairs, nearly all in halides, and a like calculation of neutral oxygen vacancies was 0.8 eV off; those tests had no larger supercell."}, "notes": ["Only the nearest neighbours are listed, so longer bonds may be left out. An element's sites are numbered in the order in which the structure lists them. HSE06 often makes so wide a gap too narrow, by a few tenths of an eV or, in the widest, by over 2 eV, so levels may lie further from one edge or both than is given, and one just inside the true gap may be missed. The edges' error also passes into the formation energies of charged states, and of those with a shallow or localised carrier.", "The remaining notes are on the crystal's structure and ground state.", "A crystal with this formula and space group has been made, but this one began from another, predicted structure, and needn't have the same arrangement of atoms.", "The gap in r²SCAN is typically 20 to 30% too narrow, by our tests."], "caution": "Some of these results are doubtful; see the notes after them.", "structure": {"cell": {"a": 3.078, "c": 10.076}, "sites": [["Si", "2a", 0, 0, 0], ["Si", "2b", "1/3", "2/3", 0.2501], ["C", "2a", 0, 0, 0.1874], ["C", "2b", "1/3", "2/3", 0.4381]], "relaxed_in": "r²SCAN", "starting_structure": "a calculated one from the Alexandria database"}, "values": {"host_band_gap_eV": 3.14, "stable_charges": [2, 1, 0], "further_charges_may_be_stable": true, "transition_levels": [{"charges": "+2/+1", "above_valence_band_eV": 2.17, "below_conduction_band_eV": 0.98}, {"charges": "+1/0", "above_valence_band_eV": 2.65, "below_conduction_band_eV": 0.49}], "formation_energy_with_fermi_level_at_valence_band_top_eV": {"+2": -0.58, "+1": 1.58, "0": 4.23}, "formation_energy_with_fermi_level_in_mid_gap_eV": 2.56, "growth_for_these_energies": {"favours_the_defect": "most", "chemical_potentials_from_elements_at_0_K_eV": {"O": -4.53, "C": -0.6}, "in_equilibrium_with": ["elemental Si", "solid SiO₂ from the Materials Project"]}, "unpaired_electrons": {"+2": 0, "+1": 1, "0": 0}, "capture_of_a_carrier": {"charge_before": 1, "captures": "hole", "zero_phonon_line_eV": 2.17, "relaxation_energy_eV": 0.52, "mean_phonon_energy_meV": 67, "huang_rhys_factor": 7.7, "classical_barrier_to_nonradiative_capture_eV": 1.32, "emission_peak_if_radiative_eV": 1.65, "emission_width_at_300_K_eV": 0.47}}, "ground_state": {"method": "r²SCAN", "program": "our DFT code", "energy_above_hull_meV_per_atom": 0, "magnetic_order": "none"}, "notes_on_the_results": {"notes": ["Charges from +2 to 0 were calculated, in a supercell of 96 atoms whose images lie 10.1 Å apart. There, at one mean-value k-point, away from Γ, VASP relaxed 20 defect structures with PBEsol, and then, with r²SCAN, the best at each charge that the defect held. A relaxation stops, often at its first step in the second functional, once it is predicted to gain under 4 meV more in the first or 8 meV in the second, and that gain is counted. One that runs out of steps may have up to 50 meV left. The size correction (after Kumagai and Oba) uses a static permittivity of 9.8 to 10.4 by axis. Each of two sites of C had its own search through the charges. The numbers here are for the site C2, on which the defect costs least in r²SCAN, to within 0.05 eV, at a charge of 0.", "Aligned by the mean electrostatic potential, HSE06's valence-band top lies 0.49 eV below r²SCAN's, and its conduction-band bottom 0.04 eV above r²SCAN's, whose gap is 2.61 eV with the supercell's settings. Unless it is said below, a deep level stays put while those edges move, so its depth changes by that edge's shift.", "With r²SCAN, VASP also relaxed the states that are stable or nearly so in a larger supercell, of 184 atoms whose images lie 13.0 Å apart, and corrected them likewise. That changed their energies by −0.04 eV at +2, 0.00 eV at +1 and +0.01 eV at 0. The results include those changes, while the structures, the relaxation that follows a capture and any other state's energy are the first cell's. Counting from the valence-band top, the first cell alone gave (+2/+1) at 2.13 eV; (+1/0) at 2.64 eV.", "At a charge of +2, it has 4 Si at 1.99 to 2.02 Å, where C had 4 Si at 1.89 Å. At a charge of +1, with one unpaired electron and 52% of the atoms' spin on one Si, it has 3 Si at 1.86 Å, where C had 4 Si at 1.89 Å, and lies 0.4 Å off the site. At a charge of 0, it has 3 Si at 1.77 to 1.85 Å, where C had 4 Si at 1.89 Å, and lies 0.7 Å off the site.", "At a charge of +1 the defect can capture a hole from the valence-band top, which frees 2.17 eV. The atoms then move, by 2.2 amu^½ Å in mass-weighted distance, and give 0.52 eV to phonons, so the emission peaks at 1.65 eV. Of that relaxation, 0.07 eV is the correction for the cell's size, mostly for the ions' polarisation beyond it. The motion and its forces are only those within the cell. By the forces that set off that motion, the phonons' mean energy is 67 meV, and so the Huang–Rhys factor is 7.7. That makes the band 0.44 eV wide at half its height in the cold, and 0.47 eV at 300 K. The two states' parabolas cross 1.3 eV up, which is the classical barrier to capture without light. Any error in HSE06's gap passes into these energies. Stiff modes rule the phonons' mean energy, so the Huang–Rhys factor is a lower bound. In our tests in GaN, this method's emission peaks were 0.15 to 0.9 eV too low.", "No run was made at a negative charge, since the search stops where PBEsol shows no level of the defect's own for more electrons, so such a state isn't ruled out.", "The levels on the other site are only for information, and are from r²SCAN's energies in the first supercell, counted from HSE06's valence-band top. On C1 it costs 0.10 eV more in mid-gap, and has (+2/+1) at 2.15 eV; (+1/0) at 2.48 eV.", "O₂ is taken as no richer than at 1000 K and 1 bar, and all else is at 0 K. With the Fermi level less than 0.29 eV above the valence-band top its energy is below zero, so it would form until it had pushed the Fermi level back.", "The remaining notes are on the crystal's structure and ground state.", "Another structure of this formula is level with the crystal within the error of its estimate. The estimate rests on a stored DFT result in VASP's r²SCAN, shifted by a fit to the scale of our DFT code's r²SCAN. Only the shift depends on a structure that a learned potential relaxed."]}, "run_times": {"this_property": ["Our DFT code, r²SCAN single point (8 atoms, 192 k-points): 10 s on 4 vCPUs (Intel Xeon).", "Our DFT code, HSE06 single point with band energies (8 atoms, 192 k-points, bands at 2 k-points): 10 s on 16 vCPUs (Intel Xeon).", "Our DFT code, r²SCAN single point with band energies (8 atoms, 300 k-points, bands at 4 k-points): 7 s on 4 vCPUs (Intel Xeon).", "Our DFT code, r²SCAN DFPT Γ-point phonons, permittivity and Born charges with their ground state (8 atoms, 192 k-points, 192-point k-mesh for the density and further k-points of its own for the field's response): 13 s on 16 vCPUs (Intel Xeon).", "pydefect, finite-size charge corrections, 16 runs: 2 to 4 s each on 4 vCPUs (AMD EPYC), summing to 36 s.", "Its runs, timed or not, include those on the perfect crystal, and any on an element, but not those behind its hull of competing phases."]}}